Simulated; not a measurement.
{"formula": "ZrVRh6", "space_group": "P4/mmm", "property": "relaxed structure and formation energy", "method": {"name": "r²SCAN", "program": "dft", "known_error": "On alloys and other crystals with few anions or none in our tests, it missed measured formation enthalpies by 0.05 eV per atom and volumes by 1.5% on average. Its competing phases and elements may have used any of our builds. Put on one zero, their energies agreed within 0.13 meV per atom in nine of ten, but about one magnetic run in fifty ended in another state."}, "notes": ["A learned potential took the relaxation's first steps, and DFT finished it. No distortion of lower symmetry was looked for, except any that an order of spins or orbitals brings, so the crystal may be unstable against one.", "The hull is built from a list of measured and predicted phases of these elements, in the same method. Most of those were relaxed by a learned potential and then loosely by DFT, which in a few left the potential's cell as it was.", "In our tests the cohesive energies of 22 transition metals missed by 0.4 eV per atom on average, and a compound carries its elements' errors in proportion.", "The states at the Fermi level are averaged over about 0.1 eV.", "A label such as Rh1 counts that element's sites, in the structure's order.", "The formation energy is relative to ω-Zr (lower in r²SCAN than its usual form), bcc V and fcc Rh.", "Our list of phases has no other structure of this formula, so none was compared."], "structure": {"cell": {"a": 3.852, "c": 7.715}, "sites": [["Zr", "1a", 0, 0, 0], ["V", "1b", 0, 0, 0.5], ["Rh", "1c", 0.5, 0.5, 0], ["Rh", "1d", 0.5, 0.5, 0.5], ["Rh", "4i", 0, 0.5, 0.2651]], "relaxed_in": "r²SCAN", "before_relaxation": {"source": "a calculated one from the Alexandria database", "space_group": "P4/mmm", "cell": {"a": 3.888, "c": 7.789}, "sites": [["Zr", "1a", 0, 0, 0], ["V", "1b", 0, 0, 0.5], ["Rh", "1c", 0.5, 0.5, 0], ["Rh", "1d", 0.5, 0.5, 0.5], ["Rh", "4i", 0, 0.5, 0.2648]]}}, "values": {"formation_energy_eV_per_atom": -0.578, "energy_above_hull_meV_per_atom": 3, "cohesive_energy_eV_per_atom": 5.95, "band_gap_eV": 0.0, "states_at_fermi_level_per_eV_per_atom": 0.61, "unenhanced_sommerfeld_coefficient_mJ_per_K2_per_mol_of_atoms": 1.43, "density_g_per_cm3": 11.02, "volume_Å3_per_atom": 14.31, "magnetic_order": "none", "dimensions_of_bonding": 3, "is_polar": false, "nearest_neighbours_Å": {"Rh–Rh": 2.64, "V–Rh": 2.64, "Zr–Rh": 2.72}, "neighbours": {"Zr": "12 Rh (4 at 2.72 and 8 at 2.81 Å) [cuboctahedron]", "V": "12 Rh (8 at 2.64 and 4 at 2.72 Å) [cuboctahedron]", "Rh1": "4 Zr at 2.72 Å and 8 Rh at 2.81 Å [cuboctahedron]", "Rh2": "8 Rh at 2.64 Å and 4 V at 2.72 Å [cuboctahedron]", "Rh3": "2 V at 2.64 Å, 8 Rh (2 at 2.64, 4 at 2.72 and 2 at 2.81 Å) and 2 Zr at 2.81 Å [cuboctahedron]"}, "shortest_distances_of_other_pairs_Å": {"Zr–Zr": 3.85, "V–V": 3.85, "Zr–V": 3.86}, "lowest_mixture_of_other_formulas": [{"formula": "VRh3", "space_group": "P6_3/mmc", "share_of_atoms": 0.5, "formation_energy_eV_per_atom": -0.424, "structure_is_from": "the Materials Project"}, {"formula": "ZrRh3", "space_group": "Pm-3m", "share_of_atoms": 0.5, "formation_energy_eV_per_atom": -0.74, "structure_is_from": "the Materials Project"}], "energy_above_that_mixture_meV_per_atom": 3}, "notes_on_the_results": {"notes": ["The VRh₃ in the mixture lies 9 meV per atom below a measured form, which is in space group Pm-3m (COD 1523066).", "No lower state came from starting with parallel or opposed spins."]}, "run_times": {"relaxation_and_ground_state": ["The learned potential PET-OMat, first guess at the structure, which DFT may not use (8 atoms): 8 s on 4 vCPUs (AMD EPYC).", "r²SCAN single point, 12 runs: from 7 s (8 atoms, 294 k-points, light settings) to 36 s (16 atoms, 196 k-points, spin-polarised, light settings) on 4 vCPUs (AMD EPYC), summing to 3.0 min.", "r²SCAN single point (16 atoms, 192 k-points, spin-polarised, light settings): 14 s on 16 vCPUs (Intel Xeon).", "r²SCAN relaxation (8 atoms, 384 k-points, 5 steps): 14 s on 4 vCPUs (AMD EPYC).", "r²SCAN single point with band energies (8 atoms, 384 k-points, bands at 175 k-points): 15 s on 4 vCPUs (AMD EPYC).", "Together these used 18 vCPU-minutes."]}}